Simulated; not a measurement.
{"formula": "CsSn", "space_group": "P-43n", "property": "Mössbauer parameters", "of": {"nucleus": "119Sn"}, "method": {"name": "r²SCAN", "program": "dft", "known_error": "In our tests its isomer shifts missed 27 measured ones by 0.12 mm/s on average, and its splittings were typically a quarter off, and too large for tin(II)."}, "notes": ["The parameters are for atoms at rest. Velocities are for the γ ray of 23.87 keV. The splitting has the sign of eQVzz, for the excited level's tabulated quadrupole moment Q of −132 mb (Stone, IAEA, INDC(NDS)-0833, 2021). A site's number counts its element's sites in the structure's order.", "The isomer shift is against CaSnO₃ or SnO₂, from the density at the nucleus by a straight line that is fitted to the measured shifts of 27 sites. How well it ranks similar crystals hasn't been tested.", "Spin–orbit coupling is left out, which can move the gradients at and beside Sn. In our tests it moved some heavy elements' by next to nothing, and Bi's in Bi₂Se₃ by over half.", "Where the asymmetry is near 1, the signs and Vzz's axis say little.", "The remaining notes are on the crystal's structure and ground state.", "The gap in r²SCAN is typically 20 to 30% too narrow, by our tests."], "caution": "The crystal's structure or ground state is in some doubt; see the notes after the results.", "structure": {"cell": {"a": 14.688}, "sites": [["Cs", "8e", 0.1666, 0.1666, 0.1666], ["Cs", "24i", 0.0655, 0.1414, 0.6638], ["Sn", "8e", 0.429, 0.429, 0.429], ["Sn", "24i", 0.0661, 0.4231, 0.6802]], "relaxed_in": "r²SCAN", "starting_structure": "a measured one from the Crystallography Open Database"}, "values": {"sites": {"Sn1": {"isomer_shift_mm_per_s": 2.28, "quadrupole_splitting_mm_per_s": -0.1, "Vzz_1e21_V_per_m2": 1.24, "asymmetry": 0, "Vzz_axis": "along ⟨111⟩"}, "Sn2": {"isomer_shift_mm_per_s": 2.26, "quadrupole_splitting_mm_per_s": 0.28, "Vzz_1e21_V_per_m2": -3.0, "asymmetry": 0.96, "Vzz_axis": "at 49° to its shortest bond (to Sn)"}}, "mean_isomer_shift_mm_per_s": 2.27}, "ground_state": {"method": "r²SCAN", "program": "dft", "energy_above_hull_meV_per_atom": 0, "magnetic_order": "none"}, "notes_on_the_results": {"notes": ["By Löwdin's projections, Sn1's valence shell holds 1.52 s and 2.73 p electrons, of which the p orbital along the axis of Vzz holds 0.88 electrons, and the two across it 0.92 each on average; Sn2's valence shell holds 1.52 s and 2.73 p electrons, of which the p orbital along the axis of Vzz holds 0.93 electrons, and the two across it 0.90 each on average. These counts move charge from anions to cations, so they compare only between sites with like neighbours, and to about 0.03 electron. In our tests an imbalance of under 0.2 electron followed the gradient poorly. In a few test crystals an s electron was worth about +3.6 mm/s of shift, and a p electron −0.4.", "The remaining notes are on the crystal's structure and ground state.", "Its volume ends 5% larger than in the measured structure from which it began, which is beyond the usual error."]}, "run_times": {"this_property": ["r²SCAN single point with electric field gradients (64 atoms, 3×3×3 k-mesh): 1.8 min on 16 vCPUs (Intel Xeon).", "r²SCAN single point (64 atoms, 3×3×3 k-mesh): 4.5 min on 16 vCPUs (Intel Xeon).", "Together these used 1.7 vCPU-hours."]}}